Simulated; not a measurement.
{"formula": "In2SnSe", "space_group": "I-42d", "property": "lattice thermal conductivity", "of": {"temperature_K": 600}, "method": {"name": "the phonons' Boltzmann equation with three-phonon, four-phonon and isotope scattering but none by electrons, and wave-like tunnelling between branches, on forces from r²SCAN+rVV10", "program": "The DFT code, phono3py 4.13 and FourPhonon 1.3, with our own scripts for the force constants", "known_error": "In our test of r²SCAN near 300 K on 7 crystals with such strongly damped phonons, it was typically a factor of 1.4 from the measured value, and mostly too low. None of those was a metal or a magnet, or held hydrogen."}, "notes": ["The crystal is taken as perfectly ordered, and any mixing of its elements on one kind of site, as in a solid solution, would usually lower the conductivity, and greatly if their masses differ widely.", "The conductivity is a mean over directions, for the perfect lattice as it is at 0 K, whether or not that survives to this temperature.", "The force constants were fitted to the forces in 140 randomly displaced supercells, without the long-range forces of Born charges, which need a gap.", "The strongest bonds set the cubic forces' share, which says little of a loosely held atom.", "The carriers' medians are weighted by the heat that each mode carries, and that of the free path needn't be the product of the other two. These medians follow whichever modes still carry the heat, so more scattering can raise them.", "Branches are counted from the lowest at each wavevector.", "The phonons' mesh has 1,210 wavevectors, and a listed mode's share of the heat is that of all its equivalent wavevectors together. The modes nearest Γ also stand for the longer waves that the mesh misses, so their shares, and those of the lowest frequencies, depend on the mesh. The four-phonon rates are sampled at random, so the lifetime and share of a mode that is scattered mostly that way can be far off.", "Tunnelling between branches is in the conductivity, and is left out of the shares of the heat and of the medians.", "The grains' walls are taken to scatter every phonon. The values by axis within one grain have the bulk crystal's tunnelling.", "The heat capacity and the diffusivity too are the vibrations' alone.", "The supercells' electrons are smeared by 0.2 eV, which weakens any anomaly that comes from the Fermi surface.", "Wavevectors q are in the reciprocal axes of the conventional cell.", "The values leave out spin–orbit coupling."], "caution": "Some of these results are doubtful; see the notes after them.", "structure": {"cell": {"a": 6.34, "c": 12.959}, "sites": [["In", "8d", 0.2526, 0.25, 0.125], ["Sn", "4a", 0, 0, 0], ["Se", "4b", 0, 0, 0.5]], "relaxed_in": "r²SCAN+rVV10", "starting_structure": "a calculated one from the Alexandria database"}, "values": {"conductivity_W_per_m_K": 1.7, "conductivity_by_axis_W_per_m_K": {"a": 1.8, "b": 1.8, "c": 1.6}, "isotopically_pure_conductivity_W_per_m_K": 1.7, "conductivity_in_100_nm_grains_W_per_m_K": 1.1, "conductivity_by_axis_within_one_100_nm_grain_W_per_m_K": {"a": 1.2, "b": 1.2, "c": 1.1}, "frequency_below_which_heat_is_carried_in_100_nm_grains_cm-1": {"50%": 31, "90%": 87}, "percent_of_heat_by_the_lowest_three_branches_in_100_nm_grains": 59, "lattice_thermal_diffusivity_mm2_per_s": 1.4, "isochoric_heat_capacity_MJ_per_m3_K": 1.26, "heat_carriers": {"median_free_path_nm": 40, "median_speed_km_per_s": 1.7, "median_lifetime_ps": 24, "percent_of_heat_capacity_that_carries_half_the_heat": 0.84}, "frequency_below_which_heat_is_carried_cm-1": {"50%": 25, "90%": 72}, "percent_of_heat_by_frequency_cm-1": {"0 to 10": 6, "10 to 20": 32, "20 to 30": 23, "30 to 40": 12, "40 to 50": 6, "50 to 60": 4, "60 to 70": 4, "70 to 80": 4, "80 to 90": 2, "90 to 100": 1, "over 100": 4}, "percent_of_heat_by_branch": {"1": 27, "2": 27, "3": 19, "4": 2, "5": 2, "6": 3, "7 to 24": 21}, "modes_that_carry_the_most_heat": [{"branch": 3, "at": "q = (1/11, 0, 0)", "equivalent_wavevectors": 4, "frequency_cm-1": 15, "speed_km_per_s": 3.2, "lifetime_ps": 84, "percent_of_heat": 5.1}, {"branch": 2, "at": "q = (1/11, 0, 0)", "equivalent_wavevectors": 4, "frequency_cm-1": 10, "speed_km_per_s": 2.0, "lifetime_ps": 150, "percent_of_heat": 3.5}, {"branch": 3, "at": "q = (1/11, 1/11, 0)", "equivalent_wavevectors": 4, "frequency_cm-1": 24, "speed_km_per_s": 3.5, "lifetime_ps": 54, "percent_of_heat": 3.3}, {"branch": 2, "at": "q = (1/11, 0, 1/5)", "equivalent_wavevectors": 8, "frequency_cm-1": 14, "speed_km_per_s": 2.0, "lifetime_ps": 71, "percent_of_heat": 3.0}, {"branch": 3, "at": "q = (1/11, 0, 1/5)", "equivalent_wavevectors": 8, "frequency_cm-1": 25, "speed_km_per_s": 3.4, "lifetime_ps": 23, "percent_of_heat": 2.8}, {"branch": 1, "at": "q = (1/11, 0, 0)", "equivalent_wavevectors": 4, "frequency_cm-1": 9, "speed_km_per_s": 2.0, "lifetime_ps": 120, "percent_of_heat": 2.8}, {"branch": 1, "at": "q = (1/11, 0, 1/5)", "equivalent_wavevectors": 8, "frequency_cm-1": 9, "speed_km_per_s": 1.4, "lifetime_ps": 140, "percent_of_heat": 2.8}, {"branch": 3, "at": "q = (0, 0, 1/5)", "equivalent_wavevectors": 2, "frequency_cm-1": 17, "speed_km_per_s": 3.3, "lifetime_ps": 78, "percent_of_heat": 2.7}], "heat_capacity_weighted_anharmonic_linewidth_percent_of_frequency": 5.1, "that_linewidth_without_four_phonon_scattering_percent": 3.4, "cubic_forces_at_classical_thermal_displacements_percent_of_harmonic": 30, "four_phonon_percent_of_heat_carrying_phonons_scattering": 31, "tunnelling_percent_of_conductivity": 8}, "ground_state": {"method": "r²SCAN+rVV10", "program": "dft", "energy_above_hull_meV_per_atom": 54, "magnetic_order": "none"}, "notes_on_the_results": {"notes": ["In r²SCAN+rVV10 the crystal has no gap, or one of under 0.1 eV. Heat that electrons carry, which is most of a good metal's, is left out, and so is their scattering of phonons. In our test, InAs, InSb and black phosphorus, whose calculated gaps are under 0.1 eV, came within 13% of their measured conductivities. Cu, TiC and θ-TaN came within 15% of the lattice's part in published calculations that have that scattering, but W was 4 times as high. Al was about 2 to 3.5 times as high as published even without it. TiN, HfN, TaC and NbC, which were checked for their high values, were 4 to 9 times as high as published lattice parts.", "The conductivity would be 50% higher without four-phonon scattering, and unchanged in the relaxation-time approximation.", "Our own correction for the longest sound waves, which phono3py's mesh samples poorly, gives 12% of the conductivity.", "Tunnelling isn't calculated again for the mean values without four-phonon scattering, with one isotope of each element and in grains, but is held at 0.14 W/(m K).", "By the fitted force constants, the lowest optical mode at Γ is 37 cm⁻¹, moving the atoms mostly perpendicular to c, with 60% of its kinetic energy on In and 31% on Sn; and the lowest mode of the waves that double the cell, at q = (1/2, 1/2, 0), is 28 cm⁻¹, moving the atoms mostly perpendicular to c, with 57% of its kinetic energy on In, 27% on Sn and 16% on Se. Under 40 cm⁻¹ the fit can be off by tens of cm⁻¹, and can hide a weak instability.", "At 600 K its phonons are strongly damped. Heat then also shifts their frequencies, which is left out, and can change the value by a third or more.", "A separate calculation of its harmonic spectrum, by frozen waves, found no imaginary mode at its own wavevectors.", "The remaining notes are on the crystal's structure and ground state.", "The ground state's bands, in r²SCAN+rVV10, touch or overlap only slightly, and that functional can close a real gap."]}, "run_times": {"this_property": ["Drawing of randomly displaced supercells: 1 s on 4 vCPUs (Intel Xeon).", "r²SCAN+rVV10 single point, 74 runs: from 22 s (24 atoms, 16 k-points) to 9.2 min (40 atoms, 32 k-points) on 4 vCPUs, summing to 96 min.", "r²SCAN+rVV10 single point, 59 runs: from 12 s (32 atoms, 12 k-points) to 2.3 min (40 atoms, 60 k-points) on 16 vCPUs, summing to 30 min.", "r²SCAN+rVV10 single point, 11 runs: from 3 s (40 atoms, 12 k-points) to 4 s (40 atoms, 32 k-points) on one H100 GPU, summing to 40 s.", "phono3py and FourPhonon, phonon Boltzmann transport with three-phonon scattering and randomly sampled four-phonon processes, after a fit of force constants to given forces (8 atoms, 1,210 three-phonon q-points): 2.5 min on 16 vCPUs (AMD EPYC).", "Together these used 15 vCPU-hours and 40 s of an H100."]}}